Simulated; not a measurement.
{"formula": "SiC", "space_group": "R3m", "property": "spontaneous polarisation and its reversal", "method": {"name": "r²SCAN, with a search for a non-polar structure from which the Berry phase could be followed, at 0 K", "program": "Our DFT code, with our own scripts for that search"}, "notes": ["The reference was relaxed with its symmetry held, and is given with its own axes, origin and order of sites.", "Of two possible references that were found, DFT was given only the one that a learned potential, PET-OMat, chose after relaxing each itself. No value here is the potential's.", "The remaining notes are on the crystal's structure and ground state.", "The gap in r²SCAN is typically 20 to 30% too narrow, by our tests."], "caution": "Some of these results are doubtful; see the notes after them.", "structure": {"cell": {"a": 3.078, "c": 37.774}, "sites": [["Si", "3a", 0, 0, 0], ["Si", "3a", 0, 0, 0.1334], ["Si", "3a", 0, 0, 0.2668], ["Si", "3a", 0, 0, 0.5334], ["Si", "3a", 0, 0, 0.7334], ["C", "3a", 0, 0, 0.05], ["C", "3a", 0, 0, 0.1834], ["C", "3a", 0, 0, 0.3167], ["C", "3a", 0, 0, 0.5835], ["C", "3a", 0, 0, 0.7835]], "relaxed_in": "r²SCAN", "starting_structure": "a calculated one from the Materials Project"}, "values": {"spontaneous_polarisation_μC_per_cm2": null, "switching_barrier_upper_bound_meV_per_atom": null, "polar_well_depth_upper_bound_meV_per_atom": null, "ideal_switching_field_upper_bound_MV_per_cm": null, "reference_energy_above_the_crystal_meV_per_atom": 766, "reference_structure": {"space_group": "C2/m", "cell": {"a": 5.377, "b": 3.257, "c": 13.818, "beta": 100.64}, "sites": [["Si", "2a", 0, 0, 0], ["Si", "4i", 0.2761, 0, 0.3806], ["Si", "4i", 0.4606, 0, 0.7657], ["C", "2b", 0, 0.5, 0], ["C", "4i", 0.1953, 0, 0.2246], ["C", "4i", 0.3802, 0, 0.6101]]}}, "ground_state": {"method": "r²SCAN", "program": "our DFT code", "energy_above_hull_meV_per_atom": 0, "magnetic_order": "none"}, "notes_on_the_results": {"notes": ["No polarisation or barrier is given. The reference is a non-polar structure halfway to the reversed crystal, but it has no gap, or one under 0.15 eV, in r²SCAN (whose gaps are usually too narrow). Routes that move the atoms far, as a large turn of a group does, or that shear the cell much, as sliding layers do, aren't tried.", "The reference lies so high that it says little of how firmly the crystal is polar, and no depth is given for the polar well.", "The remaining notes are on the crystal's structure and ground state.", "Another structure of this formula is level with the crystal within the error of its estimate. The estimate rests on a stored DFT result in VASP's r²SCAN, shifted by a fit to the scale of our DFT code's r²SCAN. Only the shift depends on a structure that a learned potential relaxed."], "on_the_method": {"known_error": "In our tests on eight crystals a second program repeated the reference's energy within about 4 meV per atom, but those references all had sound paths to their crystals, and lay less than 200 meV per atom above them."}}, "run_times": {"this_property": ["The learned potential PET-OMat, screening of polarisation-switching paths (10 atoms, 2 paths): 17 s on 4 vCPUs (AMD EPYC).", "Our DFT code, r²SCAN relaxation, 3 runs (10 atoms): from 25 s (768 k-points, 3 steps) to 63 s (96 k-points, 27 steps) on 16 vCPUs, summing to 2.2 min.", "Together these used 37 vCPU-minutes."]}}